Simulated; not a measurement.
{"formula": "LiFe2Br8", "space_group": "P-1", "property": "altermagnetism and spin splitting", "method": {"name": "r²SCAN+U+rVV10 (U = 2.5 eV on Fe)", "program": "dft", "known_error": "Its classing of a given order agreed with a second analysis for all 137 antiferromagnets in our tests, so it is as sure as the calculated order and structure."}, "notes": ["In the calculated order, spins are opposed in all of the Fe–Fe pairs at 4.75 Å and in none at 5.10 Å. The real crystal's pattern can be another.", "The remaining notes are on the crystal's structure and ground state.", "In our tests on five chlorides and bromides, the gap in r²SCAN with a U was up to 1.5 eV too narrow.", "r²SCAN+U+rVV10 can choose the wrong magnetic order, or give one to a crystal that really has none."], "values": {"is_altermagnet": false, "largest_spin_moment_within_a_sphere_μB": 3.83}, "structure": {"cell": {"a": 6.329, "b": 6.693, "c": 7.933, "alpha": 91.32, "beta": 95.95, "gamma": 96.78}, "sites": [["Li", "1a", 0, 0, 0], ["Fe", "2i", 0.3441, 0.8202, 0.7476], ["Br", "2i", 0.1933, 0.634, 0.4942], ["Br", "2i", 0.2295, 0.6703, 0.989], ["Br", "2i", 0.2389, 0.1437, 0.7557], ["Br", "2i", 0.2891, 0.1663, 0.2697]], "relaxed_in": "r²SCAN+U+rVV10 (U = 2.5 eV on Fe)", "starting_structure": "a calculated one from the Alexandria database"}, "ground_state": {"method": "r²SCAN+U+rVV10", "program": "dft", "energy_above_hull_meV_per_atom": 93, "magnetic_order": "antiferromagnetic"}, "notes_on_the_results": {"notes": ["It isn't an altermagnet, since a translation takes one spin's atoms to the other's, which makes the two spins' bands the same at every k-point. None of the orders that were searched is one.", "The remaining notes are on the crystal's structure and ground state.", "The crystal's relaxation began in space group C2/m with 11 atoms in the primitive cell, and didn't keep that symmetry."]}}